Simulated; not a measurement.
{"formula": "Sc2MgRu", "space_group": "P4/mmm", "property": "plasma frequency and Fermi velocity", "method": {"name": "r²SCAN", "program": "The DFT code and BoltzTraP2 26.3.1", "known_error": "In our tests on 28 metals, its plasma frequencies missed the measured ones by 13% in the median and were mostly too high, most of all in the magnets Fe and FeSn, at 1.7 and 2.6 times the measured."}, "notes": ["BoltzTraP2 interpolated the bands from 594 irreducible k-points. The sums over the Fermi surface are at 300 K, without spin–orbit coupling. The plasma frequency is Drude's, unscreened. All electrons are taken to have one mean free path λ, which isn't calculated. Correlations that make electrons heavier are left out."], "values": {"plasma_frequency_eV": 3.5, "rms_fermi_velocity_1e5_m_per_s": 4.92, "resistivity_times_mean_free_path_1e-16_ohm_m2": 20.4, "lowest_plasma_frequency_eV": 2.89, "highest_plasma_frequency_eV": 4.49, "resistivity_times_mean_free_path_along_best_axis_1e-16_ohm_m2": 13.0, "resistivity_times_mean_free_path_along_worst_axis_1e-16_ohm_m2": 28.5}, "structure": {"cell": {"a": 3.245, "c": 7.689}, "sites": [["Sc", "2g", 0, 0, 0.3028], ["Mg", "1c", 0.5, 0.5, 0], ["Ru", "1d", 0.5, 0.5, 0.5]], "relaxed_in": "r²SCAN", "starting_structure": "a calculated one from the Open Quantum Materials Database"}, "ground_state": {"method": "r²SCAN", "program": "dft", "energy_above_hull_meV_per_atom": 0, "magnetic_order": "none"}, "notes_on_the_results": {"notes": ["The plasma frequency is 2.89 eV in the ab plane and 4.49 along c, with a root mean square of 3.50. On their own k-mesh, these sums have 0.39 states per eV and atom at the Fermi level.", "The resistivity times λ is 28.5 × 10⁻¹⁶ Ω m² in the ab plane and 13.0 along c, with a harmonic mean of 20.4."]}, "run_times": {"this_property": ["r²SCAN single point with band energies, 5 runs (4 atoms, 576 k-points): from 10 s (bands at 98 k-points) to 19 s (bands at 594 k-points) on 4 vCPUs (AMD EPYC), summing to 72 s.", "BoltzTraP2, band interpolation and Boltzmann transport, 3 runs (4 atoms, 4 bands): from 7 s (98 irreducible k-points) to 8 s (594 irreducible k-points) on 4 vCPUs (AMD EPYC), summing to 22 s.", "Together these used 6.3 vCPU-minutes."]}}